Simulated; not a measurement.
{"formula": "KTl(SeH)2", "space_group": "I4/m", "property": "effective masses", "method": {"name": "r²SCAN without spin–orbit coupling or phonons, as the bare bands' conductivity masses, averaged over each edge's carriers at 300 K", "program": "The DFT code and BoltzTraP2 26.3.1", "known_error": "Without spin–orbit coupling, masses in compounds of Tl, Pb, Bi, Po or At can be far off, and in our tests on two lead chalcogenides were about four times the measured ones or more."}, "notes": ["A carrier's mass is the harmonic mean over directions.", "The distance to the next band is the least at one k-point, among the states within 0.1 eV of the edge.", "Spin–orbit coupling on its heavy atoms can change the masses markedly.", "Coordinates of k are in the reciprocal axes of the conventional cell.", "The remaining notes are on the crystal's structure and ground state.", "The gap in r²SCAN is typically 20 to 30% too narrow, by our tests.", "With spin–orbit coupling a gap in r²SCAN is usually too narrow, so it needn't be nearer the real one than the gap without."], "structure": {"cell": {"a": 7.904, "c": 8.962}, "sites": [["K", "4d", 0, 0.5, 0.25], ["Tl", "4e", 0, 0, 0.2202], ["H", "8h", 0.2513, 0.3965, 0], ["Se", "8h", 0.209, 0.7432, 0]], "relaxed_in": "r²SCAN", "starting_structure": "a calculated one, made by putting other elements into a structure from the Materials Project or the Crystallography Open Database and relaxing it with the learned potential PET-OMat"}, "values": {"electron_mass_mₑ": 0.28, "electron_masses_by_direction_mₑ": {"in the ab plane": 0.29, "along c": 0.27}, "electron_density_of_states_mass_mₑ": 0.27, "effective_density_of_conduction_states_at_300_K_per_cm3": 3.6e+18, "conduction_bottom_at": "zone-boundary point k = (0, 0, 1)", "distance_to_the_next_conduction_band_eV": 0.64, "hole_mass_mₑ": 0.85, "hole_masses_by_direction_mₑ": {"in the ab plane": 0.72, "along c": 1.3}, "hole_density_of_states_mass_mₑ": 0.87, "effective_density_of_valence_states_at_300_K_per_cm3": 2e+19, "valence_top_at": "zone-boundary point k = (0, 0, 1)", "distance_to_the_next_valence_band_eV": 0.14}, "ground_state": {"method": "r²SCAN", "program": "dft", "energy_above_hull_meV_per_atom": 12, "magnetic_order": "none"}, "run_times": {"this_property": ["r²SCAN single point with band energies (12 atoms, 32 k-points, bands at 32 k-points): 7 s on 4 vCPUs (AMD EPYC).", "r²SCAN single point with band energies, 5 runs (12 atoms, 32 k-points): from 6 s (bands at 67 k-points) to 31 s (bands at 320 k-points) on 16 vCPUs, summing to 77 s.", "BoltzTraP2, band interpolation and Boltzmann transport (12 atoms, 4 bands, 544 irreducible k-points): 13 s on 4 vCPUs (Intel Xeon).", "Together these used 22 vCPU-minutes."]}}